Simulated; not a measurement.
{"formula": "Dy2ZrS5", "space_group": "Pnma", "property": "refractive index and optical absorption", "method": {"name": "r²SCAN by independent particles, moved to HSE06's gap, without excitons, local fields, phonons or spin–orbit coupling", "program": "our DFT code"}, "notes": ["The 4f electrons of Dy are held in the core, so every transition from or to them is missing, and the real crystal can absorb light below these onsets.", "The onsets share the error of HSE06's gap. In our tests on six semiconductors with 4f electrons in the core, HSE06's gap was narrower than the measured one, mostly an edge of absorption, by 0.35 eV on average and by up to 0.6.", "The remaining notes are on the crystal's structure and ground state.", "Dy is calculated as trivalent, with its 4f electrons held in the core, so their moment and levels are left out. Its PAW file is pslibrary's, regenerated with an added f projector that was set by agreement with VASP.", "The gap in r²SCAN is typically 20 to 30% too narrow, by our tests."], "caution": "Some of these results are doubtful; see the notes after them.", "values": {"refractive_index_at_long_wavelengths": 2.81, "electronic_permittivity": 7.9, "refractive_index_at_589_nm": 3.06, "refractive_index_at_589_nm_by_polarisation": {"along a": 3.03, "along b": 3.13, "along c": 3.02}, "birefringence_at_long_wavelengths": 0.069, "birefringence_at_589_nm": 0.106, "abbe_number": null, "onset_of_direct_absorption_at_1_per_μm_eV": 2.5, "onset_above_band_gap_eV": 0.49, "onset_of_direct_absorption_at_10_per_μm_eV": 3.02, "direct_absorption_at_589_nm_per_μm": 0.098, "efficiency_of_an_ideal_solar_cell_0.5_μm_thick_by_direct_absorption_percent": 11.1}, "structure": {"cell": {"a": 11.579, "b": 7.734, "c": 7.252}, "sites": [["Dy", "8d", 0.1791, 0.0026, 0.0203], ["Zr", "4c", 0.494, 0.25, 0.0777], ["S", "4c", 0.2083, 0.25, 0.3081], ["S", "4c", 0.3182, 0.25, 0.8303], ["S", "4c", 0.4971, 0.25, 0.4496], ["S", "8d", 0.0952, 0.0368, 0.66]], "relaxed_in": "r²SCAN", "starting_structure": "a calculated one from the Materials Project"}, "ground_state": {"method": "r²SCAN", "program": "our DFT code", "energy_above_hull_meV_per_atom": 0, "magnetic_order_without_4f_moments": "none"}, "notes_on_the_results": {"notes": ["Every transition is moved up by 0.48 eV, which makes the least direct gap 2.01 eV, as in HSE06. That is also its band gap.", "The transition across r²SCAN's least direct gap, at Γ, is weak: its Kane energy 2|p|²/m is 0.08 eV, as a mean over polarisations (0.00 along a, 0.00 along b and 0.24 along c). The first transition at that point whose mean Kane energy is 1 eV or more lies 1.10 eV higher.", "Direct absorption that is under 1 per μm, but can still matter in a thick piece, begins at the least direct gap of 2.01 eV.", "Some polarisation reaches 1 per μm at 2.38 eV, and at 2.69 eV all of them do, a spread of 0.31 eV. By axis, it is first reached at 2.57 eV along a, 2.38 eV along b and 2.69 eV along c. In between, the strongest absorption falls back to 1.3 per μm, at 2.62 eV.", "Up to 9 eV, the mean ε₂, smoothed, has a peak of 13 at 5.5 eV.", "Light of 589 nm lies above the direct gap, so the index there is the real part of a complex one, which we haven't tested and which can change fast with the wavelength. The mean index rises by 0.2483 from 656 to 486 nm, for an Abbe number of 8.3, which doesn't count, since the crystal absorbs at or near those wavelengths.", "Sunlight (AM1.5G) offers 14.4 mA/cm² above the band gap of 2.01 eV, of which a film 500 nm thick on a mirror, with no reflection at its front, absorbs 7.1. With only the radiative loss of a perfect absorber with that gap, a film's efficiency would be 11.1%."], "on_the_method": {"known_error": "We have no test with 4f electrons held in the core, and in our tests on 54 other crystals with direct gaps over 1.2 eV, it missed the refractive index measured below the gap by 3% on average."}}, "run_times": {"this_property": ["Our DFT code, HSE06 single point with band energies (32 atoms, 18 k-points, bands at 4 k-points): 6.2 min on 32 vCPUs (AMD EPYC).", "Our DFT code, r²SCAN single point with independent-particle optics (32 atoms, 24 k-points, 184 empty bands): 7.6 min on 16 vCPUs (AMD EPYC).", "Our DFT code, r²SCAN single point with independent-particle optics (32 atoms, 24 k-points, 1 k-point for the optics, 111 empty bands): 41 s on 4 vCPUs (AMD EPYC).", "Together these used 5.4 vCPU-hours."]}}